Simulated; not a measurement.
{"formula": "Ti5P3", "space_group": "P6_3/mcm", "property": "Raman spectrum", "method": {"name": "harmonic modes at Γ, from force constants by displacements in r²SCAN", "program": "The DFT code, with our own scripts for the modes and their symmetries", "known_error": "In our tests on 8 metals, half of 23 measured Raman lines were met within 2.1%, but three were 13 to 15% off."}, "notes": ["Only a few kinds of bond are examined in naming a mode's motion, so it may also stretch others.", "The lines' areas aren't calculated.", "Scattering by magnons is left out.", "The k-points can move a metal's low modes far: in our tests a denser mesh raised one by half in one metal, and made a large imaginary one real in another."], "caution": "Some of these results are doubtful; see the notes after them.", "structure": {"cell": {"a": 7.27, "c": 5.05}, "sites": [["Ti", "4d", "1/3", "2/3", 0], ["Ti", "6g", 0.2583, 0, 0.25], ["P", "6g", 0.6164, 0, 0.25]], "relaxed_in": "r²SCAN", "starting_structure": "a calculated one from the Materials Cloud three-dimensional crystals database, as copied in the data set Massive Atomic Diversity"}, "values": {"lines_allowed_by_symmetry": 10, "strongest_line_cm-1": null, "strongest_line_percent_of_area": null, "strongest_line_efficiency_1e-9_per_cm_per_sr": null, "total_efficiency_1e-9_per_cm_per_sr": null, "lines": [{"frequency_cm-1": 116, "symmetry": "E1g", "kinetic_energy_and_motion": "Ti 87%"}, {"frequency_cm-1": 174, "symmetry": "E2g", "kinetic_energy_and_motion": "Ti 77%, P 23%"}, {"frequency_cm-1": 198, "symmetry": "E2g", "kinetic_energy_and_motion": "Ti 86%"}, {"frequency_cm-1": 203, "symmetry": "A1g", "kinetic_energy_and_motion": "Ti 83%, P 17%"}, {"frequency_cm-1": 228, "symmetry": "E1g", "kinetic_energy_and_motion": "Ti 64%, P 36%"}, {"frequency_cm-1": 265, "symmetry": "E2g", "kinetic_energy_and_motion": "Ti 94%"}, {"frequency_cm-1": 327, "symmetry": "E1g", "kinetic_energy_and_motion": "P 51%, Ti 49%; stretches Ti–P"}, {"frequency_cm-1": 364, "symmetry": "A1g", "kinetic_energy_and_motion": "P 83%, Ti 17%; stretches Ti–P"}, {"frequency_cm-1": 365, "symmetry": "E2g", "kinetic_energy_and_motion": "P 87%; stretches Ti–P"}, {"frequency_cm-1": 393, "symmetry": "E2g", "kinetic_energy_and_motion": "P 71%, Ti 29%; stretches Ti–P"}], "optical_modes_by_where_symmetry_allows_them": {"Raman": "2A1g + 3E1g + 5E2g", "infrared": "2A2u + 4E1u", "neither Raman nor infrared": "3A2g + B1g + 3B1u + 2B2g + 2B2u + 3E2u"}}, "ground_state": {"method": "r²SCAN", "program": "dft", "energy_above_hull_meV_per_atom": 33, "magnetic_order": "ferromagnetic", "kind_of_order_is_decided_in_this_method": false}, "notes_on_the_results": {"notes": ["In r²SCAN the crystal has no gap, so any laser would be in resonance.", "A separate calculation of its harmonic spectrum, by frozen waves, found no imaginary mode at its own wavevectors.", "The remaining notes are on the crystal's structure and ground state.", "Another structure of this formula, one from the Materials Project in space group Pnma, lies 11 meV per atom below the crystal.", "The magnetic order is undecided, since the lowest states are too close to rank with confidence. DFT often gives a metal weak moments that the real one lacks, so this one's may not be real."]}, "run_times": {"this_property": ["r²SCAN finite-difference Γ-point phonons with their ground state (16 atoms, 490 k-points, spin-polarised): 14 min on 16 vCPUs (Intel Xeon)."]}}